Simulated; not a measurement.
{"formula": "Ca2Cd2Sb3", "space_group": "C2/m", "property": "electric field gradients and quadrupole couplings", "method": {"name": "r²SCAN+rVV10", "program": "dft", "known_error": "In our tests on 74 crystals, 83 quadrupole couplings of various elements lay typically 10% from the measured ones, and within 25% four times in five, though small ones can be far off."}, "notes": ["The gradients are for atoms at rest. Vzz is the tensor's principal value of largest size. A coupling is the size of eQVzz/h, for the isotope's tabulated quadrupole moment Q (Stone, IAEA, INDC(NDS)-0833, 2021). A site's number counts its element's sites in the structure's order.", "Spin–orbit coupling is left out, which can move the gradients at and beside Sb. In our tests it moved some heavy elements' by next to nothing, and Bi's in Bi₂Se₃ by over half.", "The remaining notes are on the crystal's structure and ground state.", "Without spin–orbit coupling, a narrow gap in r²SCAN+rVV10 of a compound of Sb, Te, Hg or Tl can be too wide as well as too narrow."], "caution": "Some of these results are doubtful; see the notes after them.", "values": {"sites": {"Ca1": {"Vzz_1e21_V_per_m2": 1.27, "asymmetry": 0.11, "isotope": "43Ca", "quadrupole_coupling_size_MHz": 1.26, "highest_NQR_line_MHz": 0.269}, "Ca2": {"Vzz_1e21_V_per_m2": -0.61, "asymmetry": 0.33, "isotope": "43Ca", "quadrupole_coupling_size_MHz": 0.603, "highest_NQR_line_MHz": 0.128}, "Cd1": {"Vzz_1e21_V_per_m2": 4.69, "asymmetry": 0.01}, "Cd2": {"Vzz_1e21_V_per_m2": -2.15, "asymmetry": 0.85}, "Sb1": {"Vzz_1e21_V_per_m2": 3.51, "asymmetry": 0.53, "Vzz_axis": "at 45° to its shortest bond (to Cd)", "isotope": "121Sb", "quadrupole_coupling_size_MHz": 46.1, "highest_NQR_line_MHz": 13.2}, "Sb2": {"Vzz_1e21_V_per_m2": -13.0, "asymmetry": 0.1, "Vzz_axis": "at 69° to its shortest bond (to Cd)", "isotope": "121Sb", "quadrupole_coupling_size_MHz": 170, "highest_NQR_line_MHz": 50.9}, "Sb3": {"Vzz_1e21_V_per_m2": 36.2, "asymmetry": 0.62, "Vzz_axis": "towards a neighbouring Sb", "isotope": "121Sb", "quadrupole_coupling_size_MHz": 476, "highest_NQR_line_MHz": 134}}}, "structure": {"cell": {"a": 16.829, "b": 4.637, "c": 12.615, "beta": 125.92}, "sites": [["Ca", "4i", 0.1024, 0, 0.4493], ["Ca", "4i", 0.2351, 0, 0.8266], ["Cd", "4i", 0.0866, 0, 0.16], ["Cd", "4i", 0.4508, 0, 0.1866], ["Sb", "4i", 0.1329, 0, 0.9765], ["Sb", "4i", 0.3365, 0, 0.6735], ["Sb", "4i", 0.4066, 0, 0.376]], "relaxed_in": "r²SCAN+rVV10", "starting_structure": "a calculated one from the Alexandria database"}, "ground_state": {"method": "r²SCAN+rVV10", "program": "dft", "energy_above_hull_meV_per_atom": 9, "magnetic_order": "none"}, "notes_on_the_results": {"notes": ["By Löwdin's projections, Sb1's p orbital along the axis of Vzz holds 1.47 electrons, and the two across it 1.51 each on average; Sb2's p orbital along the axis of Vzz holds 1.51 electrons, and the two across it 1.43 each on average; Sb3's p orbital along the axis of Vzz holds 1.01 electrons, and the two across it 1.49 each on average. These counts move charge from anions to cations, so they compare only between sites with like neighbours, and to about 0.03 electron. In our tests such counts followed large changes of a gradient, but not always those of about 10%.", "Where the asymmetry is near 1, Vzz's sign and axis say little."]}, "run_times": {"this_property": ["r²SCAN+rVV10 single point with electric field gradients (14 atoms, 108 k-points): 22 s on 16 vCPUs (Intel Xeon).", "r²SCAN+rVV10 single point (14 atoms, 108 k-points): 27 s on 16 vCPUs (Intel Xeon).", "Together these used 13 vCPU-minutes."]}}